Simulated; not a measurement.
{"formula": "Co2CrSi", "space_group": "Fm-3m", "property": "magnetocrystalline anisotropy and orbital moments", "method": {"name": "r²SCAN with spin–orbit coupling, by second variation with a local stand-in for r²SCAN's exchange–correlation kernel in the spins' response", "program": "dft", "known_error": "We haven't tested its orbital moments against measurements."}, "notes": ["These values belong to the calculated collinear order, which may well not be the real one, and another order would have others.", "Orbital moments are means over a site's atoms, within atomic spheres, in second variation, and positive where parallel to the atom's spin.", "The finest k-mesh has 1,024 points, with 38 empty bands and a smearing of 0.1 eV.", "The remaining notes are on the crystal's structure and ground state.", "r²SCAN can give a metal moments that are too large, or that the real one lacks, and can choose the wrong order."], "structure": {"cell": {"a": 5.589}, "sites": [["Co", "8c", 0.25, 0.25, 0.25], ["Cr", "4a", 0, 0, 0], ["Si", "4b", 0.5, 0.5, 0.5]], "relaxed_in": "r²SCAN", "starting_structure": "a calculated one from the Open Quantum Materials Database"}, "values": {"anisotropy_constant_MJ_per_m3": null, "spin_magnetisation_T": 1.07, "orbital_moments_μB": {"spins along a": {"Co": 0.02, "Cr": -0.012}}}, "ground_state": {"method": "r²SCAN", "program": "dft", "energy_above_hull_meV_per_atom": 0, "magnetic_order": "ferromagnetic"}, "notes_on_the_results": {"notes": ["Spin–orbit coupling is added to the collinear state by second variation. In r²SCAN the spin moments within atomic spheres are Co 1.04, Cr 2.05, Si −0.06 μB.", "The crystal and its order are cubic, so to second order in the coupling no direction is favoured. The fourth-order constant that is left isn't calculated. In a metal it is usually some hundredths of a MJ/m³, but can be much more where an atom has a large orbital moment."]}, "run_times": {"this_property": ["r²SCAN single point with force-theorem magnetic anisotropy (4 atoms, 1,024 k-points, spin-polarised): 16 s on 4 vCPUs (AMD EPYC)."]}}